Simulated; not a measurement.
{"formula": "C2H9FeNO7P2", "space_group": "P-1", "property": "band gap and magnetic moments under pressure", "method": {"name": "r²SCAN+U+rVV10 (U = 2.5 eV on Fe), from cells of slightly less and more volume with the shape and atoms relaxed, at 0 K", "program": "dft", "known_error": "In our tests of r²SCAN on nine mostly stiff crystals without moments, the gap's dE/d ln V was on average 1.0 eV from the measured one and its dE/dP 7 meV per GPa, though a soft crystal's error per GPa can be many times that, and those tests say nothing of a magnet's slopes."}, "notes": ["Its molecules, chains or layers are only weakly bound to one another, so the modulus, and any slope per GPa, is rough.", "The remaining notes are on the crystal's structure and ground state.", "In our tests on oxides, the gap in r²SCAN with a U missed measured ones by 0.5 eV on average, and was about as often too wide as too narrow.", "r²SCAN+U+rVV10 can choose the wrong magnetic order, or give one to a crystal that really has none."], "caution": "Some of these results are doubtful; see the notes after them.", "structure": {"cell": {"a": 5.504, "b": 7.668, "c": 9.876, "alpha": 71.61, "beta": 82.67, "gamma": 87.3}, "sites": [["N", "2i", 0.2052, 0.146, 0.3655], ["H", "2i", 0.0507, 0.1825, 0.3133], ["H", "2i", 0.125, 0.7977, 0.0589], ["H", "2i", 0.1587, 0.1246, 0.474], ["H", "2i", 0.2331, 0.8425, 0.8409], ["H", "2i", 0.2087, 0.3882, 0.0339], ["H", "2i", 0.2677, 0.1506, 0.0564], ["H", "2i", 0.2915, 0.0331, 0.3446], ["H", "2i", 0.3186, 0.2595, 0.3327], ["H", "2i", 0.4936, 0.3167, 0.9629], ["Fe", "2i", 0.1777, 0.6372, 0.3633], ["C", "2i", 0.1933, 0.3163, 0.843], ["C", "2i", 0.2973, 0.2903, 0.9833], ["P", "2i", 0.2763, 0.544, 0.7122], ["P", "2i", 0.2821, 0.14, 0.7552], ["O", "2i", 0.073, 0.6864, 0.137], ["O", "2i", 0.0978, 0.1586, 0.6487], ["O", "2i", 0.1245, 0.5573, 0.5893], ["O", "2i", 0.2023, 0.6928, 0.7804], ["O", "2i", 0.2357, 0.9514, 0.8805], ["O", "2i", 0.4481, 0.4618, 0.3303], ["O", "2i", 0.4519, 0.8464, 0.3072]], "relaxed_in": "r²SCAN+U+rVV10 (U = 2.5 eV on Fe)", "starting_structure": "a measured one from the Crystallography Open Database"}, "values": {"gap_slope_with_pressure_meV_per_GPa": -29.8, "gap_slope_with_log_volume_eV": 1.02, "least_direct_gap_slope_with_log_volume_eV": 0.99, "log_moment_slope_with_log_volume": 0.0, "hydrostatic_bulk_modulus_GPa": 34.1}, "ground_state": {"method": "r²SCAN+U+rVV10", "program": "dft", "energy_above_hull_meV_per_atom": 90, "band_gap_eV": 3.55, "magnetic_order": "antiferromagnetic"}, "notes_on_the_results": {"notes": ["With 2% less and more volume (steps of 0.02 in ln V), and the shape and atoms relaxed, in the same magnetic order, the pressure changes by +0.74 and −0.63 GPa, which is a bulk modulus of 34.1 GPa. Each 1% of volume changes a by 0.19%, b by 0.21% and c by 0.77%, and the angles too.", "The r²SCAN+U+rVV10 gap changes by −21 meV when squeezed and by +20 meV when stretched, so dE/d ln V is 1.02 eV and dE/dP is −29.8 meV per GPa.", "The least direct gap changes by −20 meV when squeezed and by +19 meV when stretched, so its dE/d ln V is 0.99 eV and its dE/dP is −29.1 meV per GPa.", "The integral of the spin density's size, which is 0.18 μB per atom, changes by 0.00% when squeezed and by 0.00% when stretched, so d ln m/d ln V is 0.00.", "A slope of under 1 eV in the volume is within the method's error, so even its sign is unsure."]}, "run_times": {"this_property": ["r²SCAN+U+rVV10 relaxation in a fixed cell, 11 runs (88 atoms, 60 k-points, spin-polarised): from 3.1 min (5 steps) to 8.2 min (9 steps) on 16 vCPUs (AMD EPYC), summing to 59 min.", "r²SCAN+U+rVV10 single point with band energies, 3 runs (88 atoms, 60 k-points, bands at 66 k-points, spin-polarised): 2.5 to 2.8 min each on 16 vCPUs (AMD EPYC), summing to 7.8 min.", "Together these used 18 vCPU-hours."]}}